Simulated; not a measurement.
{"formula": "C24H38Br2NiO2P2", "space_group": "P-1", "property": "effective masses", "method": {"name": "r²SCAN+rVV10 without spin–orbit coupling or phonons, as the bare bands' conductivity masses, averaged over each edge's carriers at 300 K", "program": "The DFT code and BoltzTraP2 26.3.1"}, "notes": ["A carrier's mass is the harmonic mean over directions.", "The distance to the next band is the least at one k-point, among the states within 0.1 eV of the edge.", "A density-of-states mass gives the effective density of states at 300 K, and can lie under the conductivity mass where a band isn't parabolic.", "Values are capped at 50 mₑ. A heavier mass is only rough, and the interpolation's noise can make it far too light.", "Coordinates of k are in the reciprocal axes of the conventional cell."], "caution": "Some of these results are doubtful; see the notes after them.", "structure": {"cell": {"a": 8.089, "b": 8.588, "c": 10.797, "alpha": 108.75, "beta": 94.29, "gamma": 114.22}, "sites": [["Ni", "1a", 0, 0, 0], ["H", "2i", -0.0081, 0.852, 0.3406], ["H", "2i", 0.0941, 0.4135, 0.8826], ["H", "2i", 0.1099, 0.7222, 0.0785], ["H", "2i", 0.1263, 0.6538, 0.215], ["H", "2i", 0.1171, 0.7407, 0.4567], ["H", "2i", 0.1952, 0.7659, 0.8602], ["H", "2i", 0.2627, 0.159, 0.3881], ["H", "2i", 0.2789, 0.5452, 0.3965], ["H", "2i", 0.2774, 0.2244, 0.6405], ["H", "2i", 0.3211, 0.0643, 0.2379], ["H", "2i", 0.336, 0.9864, 0.3695], ["H", "2i", 0.341, 0.3444, 0.8966], ["H", "2i", 0.3632, 0.5763, 0.8015], ["H", "2i", 0.3823, 0.0811, 0.6446], ["H", "2i", 0.4058, 0.4669, 0.5714], ["H", "2i", 0.386, 0.6908, 0.0517], ["H", "2i", 0.441, 0.1669, 1.0096], ["H", "2i", 0.4961, 0.0673, 0.8576], ["H", "2i", 0.5151, 0.3243, 0.7207], ["C", "2i", 0.0474, 0.6996, 0.1613], ["C", "2i", 0.0541, 0.8776, 0.2578], ["C", "2i", 0.1507, 0.7665, 0.6616], ["C", "2i", 0.1747, 0.7058, 0.5315], ["C", "2i", 0.2168, 0.7197, 0.7596], ["C", "2i", 0.255, 0.0316, 0.317], ["C", "2i", 0.2655, 0.5972, 0.4989], ["C", "2i", 0.3087, 0.6116, 0.7256], ["C", "2i", 0.3347, 0.2108, 0.8381], ["C", "2i", 0.3334, 0.5503, 0.5961], ["C", "2i", 0.3777, 0.2088, 0.7023], ["C", "2i", 0.479, 0.1859, 0.9188], ["P", "2i", 0.0909, 0.0444, 0.8204], ["O", "2i", 0.0523, 0.8671, 0.6834], ["Br", "2i", 0.1982, 0.3065, 0.1273]], "relaxed_in": "r²SCAN+rVV10", "starting_structure": "a measured one from the Crystallography Open Database"}, "values": {"electron_mass_mₑ": 12, "electron_masses_by_direction_mₑ": {"at 5° from [110]": 6.1, "at 3° from [011]": 17, "at 20° from [1−11]": 39}, "electron_density_of_states_mass_mₑ": 7.2, "effective_density_of_conduction_states_at_300_K_per_cm3": 4.8e+20, "conduction_bottom_at": "zone-boundary point k = (0, 0.5, 0)", "distance_to_the_next_conduction_band_eV": 1.44, "hole_mass_mₑ": "over 50", "hole_masses_by_direction_mₑ": {"at 14° from b": "over 50", "at 14° from the normal to the bc plane": "over 50", "at 10° from the normal to the ab plane": "over 50"}, "hole_density_of_states_mass_mₑ": 22, "effective_density_of_valence_states_at_300_K_per_cm3": 2.5e+21, "valence_top_at": "zone-boundary point k = (0, 0.5, 0)", "distance_to_the_next_valence_band_eV": 0.13}, "ground_state": {"method": "r²SCAN+rVV10", "program": "dft", "energy_above_hull_meV_per_atom": 111, "magnetic_order": "none"}, "notes_on_the_results": {"notes": ["Holes, whose edge lies at the zone-boundary point k = (0, 0.5, 0): 290 mₑ at 14° from b, 890 at 14° from the normal to the bc plane and 4300 at 10° from the normal to the ab plane, with a harmonic mean of 620. Their density-of-states mass, with all bands and valleys, is 21.6 mₑ. At the edge's own wavevector, the next band lies 0.14 eV lower. Among the states within 0.1 eV of the edge, that vertical distance falls to about 0.13 eV.", "HSE06 puts the valence top at zone-boundary point k = (0.5, 0, 0), so the holes' masses may differ from these.", "The gap of these bands, 1.95 eV, is well under HSE06's with spin–orbit coupling, 3.57, so their edges may be other states than the real ones, or have other shapes.", "The remaining notes are on the crystal's structure and ground state.", "Its volume ends 5% smaller than in the measured structure from which it began. The calculation leaves out thermal and zero-point expansion.", "In our tests on crystals of molecules, so narrow a gap in r²SCAN+rVV10 was typically 40 to 50% narrower than HSE06's."], "on_the_method": {"known_error": "We have no test on crystals of molecules or on bands as narrow as its electrons' and holes', whose masses depend strongly on the functional, and whose real carriers often hop as small polarons."}}, "run_times": {"this_property": ["r²SCAN+rVV10 single point with band energies, 4 runs (69 atoms, 18 k-points): from 18 s (bands at 51 k-points) to 2.1 min (bands at 320 k-points) on 16 vCPUs (Intel Xeon), summing to 4.4 min.", "BoltzTraP2, band interpolation and Boltzmann transport (69 atoms, 3 bands, 167 irreducible k-points): 2 s on 4 vCPUs (AMD EPYC).", "Together these used 70 vCPU-minutes."]}}